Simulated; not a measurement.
{"formula": "Ca2MgF6", "space_group": "P4_2/mnm", "property": "lattice thermal conductivity", "of": {"temperature_K": 300}, "method": {"name": "the phonons' Boltzmann equation with three-phonon, four-phonon and isotope scattering, and wave-like tunnelling between branches, on forces from r²SCAN", "program": "The DFT code, phono3py 4.13 and FourPhonon 1.3, with our own scripts for the force constants", "known_error": "In our test of r²SCAN near 300 K on 44 crystals that are bonded in three dimensions, it lay typically 13% above single crystals' measured values and 50% above polycrystals', and one in ten was off by a factor of 2."}, "notes": ["Ca and Mg are ordered here on sites with like surroundings, over which a real sample may mix them at random. The conductivity is the ordered model's. Scattering by disorder is left out, so the disordered alloy's may be several times lower, above all where it mixes unlike masses.", "The conductivity is a mean over directions, for the perfect lattice as it is at 0 K, whether or not that survives to this temperature.", "The force constants were fitted to the forces in 66 randomly displaced supercells, with Born charges found by perturbation theory with r²SCAN.", "The strongest bonds set the cubic forces' share, which says little of a loosely held atom.", "The carriers' medians are weighted by the heat that each mode carries, and that of the free path needn't be the product of the other two. These medians follow whichever modes still carry the heat, so more scattering can raise them.", "Branches are counted from the lowest at each wavevector.", "The phonons' mesh has 405 wavevectors, and a listed mode's share of the heat is that of all its equivalent wavevectors together. The modes nearest Γ also stand for the longer waves that the mesh misses, so their shares, and those of the lowest frequencies, depend on the mesh.", "Tunnelling between branches is in the conductivity, and is left out of the shares of the heat and of the medians.", "An element's sites are numbered in the order in which the structure lists them.", "Wavevectors q are in the reciprocal axes of the conventional cell.", "The remaining notes are on the crystal's structure and ground state.", "The gap of a halide in r²SCAN is typically 25 to 35% too narrow, by our tests."], "structure": {"cell": {"a": 4.995, "c": 10.111}, "sites": [["Ca", "4e", 0, 0, 0.334], ["Mg", "2a", 0, 0, 0], ["F", "4f", 0.2846, 0.2846, 0], ["F", "8j", 0.315, 0.315, 0.349]], "relaxed_in": "r²SCAN", "starting_structure": "a calculated one from the Alexandria database"}, "values": {"conductivity_W_per_m_K": 5.1, "conductivity_by_axis_W_per_m_K": {"a": 5.0, "b": 5.0, "c": 5.2}, "isotopically_pure_conductivity_W_per_m_K": 5.1, "conductivity_in_100_nm_grains_W_per_m_K": 4.4, "conductivity_by_axis_within_one_100_nm_grain_W_per_m_K": {"a": 4.3, "b": 4.3, "c": 4.5}, "frequency_below_which_heat_is_carried_in_100_nm_grains_cm-1": {"50%": 93, "90%": 268}, "percent_of_heat_by_the_lowest_three_branches_in_100_nm_grains": 43, "lattice_thermal_diffusivity_mm2_per_s": 2.0, "isochoric_heat_capacity_MJ_per_m3_K": 2.53, "heat_carriers": {"median_free_path_nm": 7.6, "median_speed_km_per_s": 3.0, "median_lifetime_ps": 2.2, "percent_of_heat_capacity_that_carries_half_the_heat": 3.5}, "frequency_below_which_heat_is_carried_cm-1": {"50%": 81, "90%": 247}, "percent_of_heat_by_frequency_cm-1": {"0 to 50": 30, "50 to 100": 30, "100 to 150": 12, "150 to 200": 9, "200 to 250": 10, "250 to 300": 3, "300 to 350": 3, "over 350": 4}, "percent_of_heat_by_branch": {"1": 23, "2": 18, "3": 9, "4": 5, "5": 4, "6": 3, "7 to 54": 38}, "modes_that_carry_the_most_heat": [{"branch": 1, "at": "q = (1/9, 0, 1/5)", "equivalent_wavevectors": 8, "frequency_cm-1": 33, "speed_km_per_s": 3.3, "lifetime_ps": 22, "percent_of_heat": 2.9}, {"branch": 1, "at": "q = (1/9, 0, 0)", "equivalent_wavevectors": 4, "frequency_cm-1": 22, "speed_km_per_s": 3.0, "lifetime_ps": 42, "percent_of_heat": 2.7}, {"branch": 2, "at": "q = (1/9, 0, 1/5)", "equivalent_wavevectors": 8, "frequency_cm-1": 42, "speed_km_per_s": 4.3, "lifetime_ps": 11, "percent_of_heat": 2.4}, {"branch": 2, "at": "q = (1/9, 0, 0)", "equivalent_wavevectors": 4, "frequency_cm-1": 37, "speed_km_per_s": 4.8, "lifetime_ps": 13, "percent_of_heat": 2.2}, {"branch": 1, "at": "q = (2/9, 1/9, 1/5)", "equivalent_wavevectors": 16, "frequency_cm-1": 49, "speed_km_per_s": 3.9, "lifetime_ps": 8.2, "percent_of_heat": 2.2}, {"branch": 2, "at": "q = (1/9, 1/9, 1/5)", "equivalent_wavevectors": 8, "frequency_cm-1": 48, "speed_km_per_s": 4.1, "lifetime_ps": 12, "percent_of_heat": 2.1}, {"branch": 1, "at": "q = (2/9, 1/9, 0)", "equivalent_wavevectors": 8, "frequency_cm-1": 49, "speed_km_per_s": 5.5, "lifetime_ps": 7.0, "percent_of_heat": 2.0}, {"branch": 3, "at": "q = (1/9, 0, 0)", "equivalent_wavevectors": 4, "frequency_cm-1": 43, "speed_km_per_s": 5.6, "lifetime_ps": 7.5, "percent_of_heat": 1.7}], "heat_capacity_weighted_anharmonic_linewidth_percent_of_frequency": 2.8, "cubic_forces_at_classical_thermal_displacements_percent_of_harmonic": 21, "four_phonon_percent_of_heat_carrying_phonons_scattering": 13, "tunnelling_percent_of_conductivity": 14}, "ground_state": {"method": "r²SCAN", "program": "dft", "energy_above_hull_meV_per_atom": 70, "magnetic_order": "none"}, "notes_on_the_results": {"notes": ["The conductivity would be 15% higher without four-phonon scattering, and 3% lower in the relaxation-time approximation.", "Our own correction for the longest sound waves, which phono3py's mesh samples poorly, gives 8% of the conductivity.", "The grains' walls are taken to scatter every phonon. The conductivity in grains includes 0.73 W/(m K) of tunnelling, which was calculated again with the walls' scattering added to the modes' widths. The values by axis within one grain include tunnelling.", "Tunnelling isn't calculated again for the mean values without four-phonon scattering and with one isotope of each element, but is held at 0.73 W/(m K).", "By the fitted force constants, the lowest optical mode at Γ is 50 cm⁻¹, moving the atoms mostly perpendicular to c, with 100% of its kinetic energy on F (66% on F2 and 34% on F1); and the lowest mode of the waves that double the cell, at M, is 20 cm⁻¹, with 53% of its kinetic energy on F (37% on F2 and 16% on F1) and 47% on Ca. Under 40 cm⁻¹ the fit can be off by tens of cm⁻¹, and can hide a weak instability. A mode can be low because its atoms are heavy, so these shares needn't show which atom is held most loosely.", "A separate calculation of its harmonic spectrum, by frozen waves, found no imaginary mode at its own wavevectors."]}, "run_times": {"this_property": ["Drawing of randomly displaced supercells: 1 s on 4 vCPUs (Intel Xeon).", "r²SCAN single point, 66 runs: from 6 s (72 atoms, 4 k-points) to 32 s (90 atoms, 2×2×2 k-mesh) on 16 vCPUs, summing to 14 min.", "r²SCAN single point, 4 runs: from 17 s (90 atoms, 2 k-points) to 19 s (54 atoms, 6 k-points) on 4 vCPUs (AMD EPYC), summing to 71 s.", "r²SCAN DFPT permittivity and Born charges with their ground state (18 atoms, 75 k-points, further k-points of its own for the field's response): 14 s on 16 vCPUs (AMD EPYC).", "phono3py and FourPhonon, phonon Boltzmann transport with three-phonon scattering and randomly sampled four-phonon processes, after a fit of force constants to given forces (18 atoms, 405 three-phonon q-points): 2.6 min on 16 vCPUs (Intel Xeon).", "Together these used 4.5 vCPU-hours."]}}